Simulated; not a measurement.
{"material": "amorphous Ni₅₅N₂₀Al₁₄B₁₁", "nominal_atomic_percent": {"Al": 14.0, "B": 11.0, "N": 20.0, "Ni": 55.0}, "how_its_cells_were_made": "The learned potential PET-MAD-S 1.6 cooled 6 melts of about 100 atoms (starting temperature 2500 to 2800 K) at 69 to 77 K/ps, with its pressure corrected to DFT's, to 45% of their starting temperature, and then to 300 K in a few ps. VASP, in r²SCAN at one k-point, without spin, then relaxed each glass's atoms and volume at 0 K. Springs keep nitrogen atoms from pairing while a cell is hot, so a real melt might lose that nitrogen as gas. So fast a quench leaves more disorder than a real glass has, and the composition may really crystallise or unmix.", "cells": 6, "density": {"method": "The volume that VASP's r²SCAN gave after the learned potential's quench.", "known_error": "Against 31 measured amorphous metals it was 3% high on average, and its root-mean-square error in a change was 9%.", "g_per_cm3": 6.45}, "resistivity": {"method": "Calculated by the Kubo–Greenwood formula, in r²SCAN without spin, by our plane-wave PAW DFT code, at 500 eV on a shifted 3×3×3 mesh. The formula's delta function is broadened to a half-width of 0.1 eV at 1/e of its height. The cells' conductivities are averaged over the axes and then over the cells. The structure is VASP's relaxed one, with no thermal motion, so the temperature enters only by the Fermi function. Spin–orbit coupling, localisation beyond the cell, and a real sample's impurities, voids and surfaces are left out.", "known_error": "It narrowly missed our bar on 93 measured amorphous metals with under 40% of Mn, Fe and Co. It was about 10% low on average, and the root-mean-square error of the logarithm was 26% (32% among films), against 53% for one constant. By a split made afterwards, the 71 that are based on transition metals give 21% against 28%, with 83% of clearly different pairs in the right order, where our bar is 85%. All ten that measure over 300 µΩ cm came out at 0.4 to 0.7 of that. Only one of the 93 held nitrogen, and none was a boride or phosphide of an early transition metal.", "numerical_tests": "In tests on other cells, a 4×4×4 mesh moved seven resistivities by −2 to +7%. In PBEsol, 200 atoms moved three glasses' by about 1%, and raised a better conductor's by 19%. Our own sum on VASP's matrix elements agreed within 3% in three cells, in r²SCAN and PBEsol.", "cautions": ["Some of these results are doubtful; see the notes after them."], "at_300_k_microohm_cm": 226.0, "its_standard_error_over_the_cells": 5.0, "by_cell_microohm_cm": {"1": 220.0, "2": 246.0, "3": 227.0, "4": 217.0, "5": 212.0, "6": 234.0}, "at_other_broadenings_microohm_cm": {"0.05 eV": 244.0, "0.2 eV": 214.0, "0.4 eV": 207.0}, "notes_on_the_results": {"cautions": ["In cell 6, the program found no broadening at which the conductivity is level at 300 K.", "The ten checked alloys that were calculated at over 200 µΩ cm came out at 0.5 to 1.4 of their measured values, and mostly too low."]}}, "thermal_conductivity": {"method": "The electrons' part is from the same Kubo–Greenwood sums, in r²SCAN without spin, by our plane-wave PAW DFT code. The vibrations' part is by the harmonic theory of Allen and Feldman, in r²SCAN without spin, by our plane-wave PAW DFT code. That relaxed the atoms of cells 1 and 2 again, and found the force constants by perturbation theory, at 500 eV and Γ with the levels smeared by 0.2 eV. They were interpolated to 4×4×4 wavevectors, and the theory's delta function was given a standard deviation of 0.8 to 0.84 meV. The structure is frozen at every temperature. Anharmonicity and the long free paths of sound waves are left out.", "known_error": "It failed our check on 17 totals from laboratories, with a root-mean-square error of the logarithm of 44%, against 42% for a guess from one resistivity for all. Without one paper's three Fe–Sn films, whose values are indirect, those are 27 and 39%. By a split made afterwards, the seven non-magnetic ones, all bulk glasses of Zr or Pd, give 9 and 15%, but are too few to judge by. The electrons' part has the resistivity's error. In five non-magnetic glasses the vibrations' part was 0.4 to 0.8 of what the measured total leaves after the Wiedemann–Franz law. Only room temperature was compared.", "total_at_300_k_w_per_m_k": 4.03, "electrons_part_at_300_k_w_per_m_k": 3.33, "their_lorenz_number_v2_per_k2": 2.5e-08, "vibrations_part_at_300_k_w_per_m_k": 0.7, "total_by_temperature_w_per_m_k": {"100 K": 1.56, "150 K": 2.22, "200 K": 2.84, "250 K": 3.44, "300 K": 4.03, "400 K": 5.2, "500 K": 6.36, "600 K": 7.53}}, "thermopower": {"method": "The same Kubo–Greenwood sums, in r²SCAN without spin, by our plane-wave PAW DFT code.", "known_error": "It isn't converged in the mesh or the broadening, and halving or doubling that flipped its sign in about a third of 270 alloys. In three papers' nine glasses, eight of them based on Ca or Ga, its sign was right, and its root-mean-square error was 4 µV/K, against 6 for guessing zero. It didn't follow their changes with composition.", "at_300_k_microvolt_per_k": 4.4, "its_standard_error_over_the_cells": 2.0, "at_other_broadenings_microvolt_per_k": {"0.05 eV": 6.8, "0.2 eV": 2.6}}, "density_of_states": {"method": "Our sums over the same levels, in r²SCAN without spin, by our plane-wave PAW DFT code, each broadened by exp(−x²/s²) with s = 0.15 eV, and counting both spins.", "known_error": "It wasn't checked against measurements. A measured Sommerfeld coefficient is larger than the bare one, by the electrons' coupling to vibrations and spins.", "at_the_fermi_level_per_ev_and_atom": 0.56, "bare_sommerfeld_coefficient_mj_per_k2_and_mole_of_atoms": 1.3, "by_depth_below_the_fermi_level_per_ev_and_atom": {"0.5 eV": 1.22, "1 eV": 1.66, "1.5 eV": 1.6, "2 eV": 1.37, "2.5 eV": 1.35, "3 eV": 1.27, "3.5 eV": 0.92, "4 eV": 0.58, "4.5 eV": 0.47, "5 eV": 0.4, "5.5 eV": 0.38, "6 eV": 0.36, "6.5 eV": 0.34, "7 eV": 0.35, "7.5 eV": 0.32, "8 eV": 0.23}}, "thermodynamics": {"method": "Our harmonic sums over the modes of cells 1 and 2, in r²SCAN without spin, by our plane-wave PAW DFT code, at constant volume and with no part for electrons or spins.", "known_error": "They weren't checked against measurements. They leave out anharmonicity, expansion, the glass transition and the configurational entropy.", "heat_capacity_j_per_g_k": {"100 K": 0.247, "150 K": 0.351, "200 K": 0.421, "250 K": 0.468, "300 K": 0.502, "400 K": 0.543, "500 K": 0.567, "600 K": 0.582}, "vibrational_entropy_at_300_k_j_per_k_and_mole_of_atoms": 23.2, "zero_point_energy_mev_per_atom": 59.6}, "run_times": ["r²SCAN ground state and Kubo–Greenwood sums in our DFT code, 6 runs (98 to 102 atoms): 130 to 165 s each on 16 vCPUs (AMD EPYC).", "r²SCAN relaxation, perturbation theory and Allen–Feldman sums in our DFT code, 2 runs (98 to 102 atoms): 435 to 482 s each on 16 vCPUs (AMD EPYC)."]}